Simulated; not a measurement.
{"capacitor": "A film of polar (Pca2₁) HfO₂ (001), 8 cation planes thick, at the polar bulk's lattice, between Al(111) electrodes", "model": "It's a periodic stack at 0 K, which starts as one domain with abrupt, coherent interfaces, though the search may move their outermost anions. One slab of the electrode joins the film's top to the next image's bottom, which shorts the capacitor. The cell's area is 26.2 Å², each plane has 2 of the film's cations, and the electrodes are strained onto it. Unless a change is named, the film starts stoichiometric, with each face ending in half of a plane of O, one for each outermost cation. Polarisation is counted from the cubic fluorite's, with every O kept between its two planes of cations.", "method": "Plane-wave PAW DFT in VASP 6.6.1 at 520 eV, with 6 irreducible k-points, Gaussian smearing of 0.15 eV and no spin. For each face the learned potential PET-MAD proposed structures, from a basin-hopping search of the registry and the outermost atoms' places, at one orientation of the electrode. Where it found several low ones, they were ranked by three DFT steps each, in a film of 6 cation planes whose middle was held as in the bulk. The whole stack's atoms and its third cell vector were then relaxed in r²SCAN+rVV10, with PET-MAD proposing the steps. Every other method is a single point on that structure. A barrier is the distance from the Fermi level to the film's band edge, extrapolated to its outermost cations along the straight line of the electrostatic potential at its middle's atoms, whose slope is the field. In a polar (001) fluorite that line is fitted with a tail from each face, which falls to 31% a plane, so its field is the one that the middle would have without the faces' distortions. r²SCAN+rVV10's edges are those of a crystal that repeats the film's middle, on a Γ-centred mesh and without spin–orbit coupling. Each other method's edges are those, moved by its difference from r²SCAN+rVV10 in the bulk. r²SCAN+rVV10, PBEsol, LDA and RPBE, whose gaps are too small, are each self-consistent in the whole stack, as is TASK, whose gap is wider. The values with HSE06's edges keep r²SCAN+rVV10's potential and Fermi level in the stack. The polarisation is the Berry phase of the crystal that repeats the middle, and the displacement field adds the electrons' response to the film's field, by PBEsol's optical permittivity. A layer's offset is null where it lacks a fifth or more of the bulk's anions. A contact is a pair within 1.2 times the sum of its covalent radii, and isn't a bond where anions lie between two metals.", "known_errors": "These ideal interfaces miss our marks against measured ones, which are rough, oxidised and full of defects. Our 52 barriers with HSE06's edges are a mean of 0.6 eV (28%) off, counting three that we couldn't calculate as wholly wrong, and their changes between electrodes 0.47 eV (94%), with 71% of signs right. In GaN the Fermi level always came out too near the valence band, by up to 1.2 eV. In our own tests, HSE06 in the whole stack differed from its edges alone by a mean of 0.15 eV, and by up to 0.7 (25%). An electrode twice as thick moved two stacks' barriers by up to 0.07 eV (3%), and Quantum ESPRESSO matched VASP's PBEsol barriers to a mean of 0.01 eV (under 1%). The barriers' changes on switching also miss our mark. Eight are a mean of 0.7 eV (130%) from measured ones, which is worse than guessing no change. SrRuO₃'s screening length on BaTiO₃ is 2.1 and 3.4 times two measured ones. An electrode twice as thick moved two stacks' changes by 0.05 eV (14 and 10%). Faces of nearly the same energy can have very different barriers, and the search can miss a lower one. Between HfO₂, Hf₀.₅Zr₀.₅O₂ and ZrO₂ on one electrode, beyond the usual shift between those films, 30% of the barriers differed by over 0.25 eV (14% of their mean), and the worst by 2.5 eV, which can reverse the change on switching. So such a difference may come from the face that was found, and not from the film or electrode.", "numerical_checks": "The relaxation took 6 DFT points, and left a largest force of 0.018 eV/Å. With the faces' tails fitted, r²SCAN+rVV10's voltage across the film, as the top's barrier less the bottom's, is 0.20 V, where a plain line gives 0.05. A single point with spin ended with no moment over 0.05 µB. A finer k-mesh moves PBEsol's barriers by up to 0.012 eV (0.3% of its gap), and the voltage across the film from 0.194 to 0.187 V (by 4%).", "doubts": ["The electrode is strained by up to 7.3%."], "the_film's_bulk": {"lattice": "stress-free", "atoms_in_its_cell": 12, "that_cell's_r²SCAN+rVV10_edges_A": [5.221, 5.012, 5.035], "angles_deg": [90.0, 90.0, 90.0], "gaps_eV": {"r²SCAN+rVV10": 4.95, "PBEsol": 4.36, "LDA": 4.28, "RPBE": 4.54, "TASK": 5.82, "HSE06": 6.12}, "the_polar_phase's_r²SCAN+rVV10_polarisation_across_the_film_uC_per_cm2": 54.8, "its_PBEsol_optical_permittivity": 5.0}, "the_electrodes": {"crystal": "fcc Al", "face": "Al(111)", "r²SCAN+rVV10_bulk_a_b_c_A": [3.984, 3.984, 3.984], "principal_strains_to_fit_the_film_percent": [2.7, -7.3], "atomic_planes": 5, "atoms_in_its_first_plane": {"Al": 4}}, "on_switching": {"about": "The downward state is the upward one inverted. Each polarity has its own lowest interfaces, so these include any change in their bonding or registry, which a real electrode may not follow. The effective screening length is ε₀ times the barrier's change over the displacement field's, and is negative where that bonding outweighs the imperfect screening.", "either_electrode": {"electron_barrier_with_the_polarisation_pointing_away_less_towards_it_eV": {"r²SCAN+rVV10": -0.2, "PBEsol": -0.19, "LDA": -0.21, "RPBE": -0.19, "TASK": -0.28, "the_methods_agree_in_sign": "yes", "PBEsol_on_a_finer_k-mesh": -0.19}, "r²SCAN+rVV10_effective_screening_length_A": -0.016}}, "polarised_upwards": {"outcome": "It stays polar, with 103% of the bulk's polarisation across its middle.", "between_the_outermost_cation_planes_A": 17.55, "barriers_at_the_bottom_and_top_eV": {"HSE06's edges on r²SCAN+rVV10's line-up": {"for_electrons": [2.15, 2.35], "for_holes": [3.97, 3.77]}, "r²SCAN+rVV10": {"for_electrons": [1.73, 1.93], "for_holes": [3.23, 3.03]}, "PBEsol": {"for_electrons": [1.47, 1.67], "for_holes": [2.9, 2.7]}, "LDA": {"for_electrons": [1.36, 1.58], "for_holes": [2.92, 2.71]}, "RPBE": {"for_electrons": [1.61, 1.79], "for_holes": [2.94, 2.76]}, "TASK": {"for_electrons": [2.13, 2.41], "for_holes": [3.7, 3.41]}, "PBEsol_on_a_finer_k-mesh": {"for_electrons": [1.48, 1.67], "for_holes": [2.89, 2.7]}}, "upward_field_in_the_film_MV_per_cm": {"r²SCAN+rVV10": 1.1, "PBEsol": 1.1, "LDA": 1.2, "RPBE": 1.1, "TASK": 1.6}, "r²SCAN+rVV10_in_the_middle": {"upward_polarisation_of_its_structure_at_no_field_uC_per_cm2": 56.5, "upward_displacement_field_uC_per_cm2": 57.1, "strain_across_the_film_percent": -0.1}, "r²SCAN+rVV10_cation_planes_from_the_bottom": {"height_A": [0.0, 2.5, 5.02, 7.54, 10.06, 12.57, 15.06, 17.55], "cations'_offset_above_their_layer's_anions_A": [null, 0.29, 0.3, 0.3, 0.3, 0.3, 0.31, null], "that_offset_in_the_bulk_A": [0.29, 0.29, 0.29, 0.29, 0.29, 0.29, 0.29, 0.29], "states_at_the_Fermi_level_per_eV_and_cation": [0.073, 0.0036, 0.00023, 2.3e-05, 5.6e-05, 0.00079, 0.012, 0.27], "cations'_mean_Bader_charge_e": [2.58, 2.66, 2.66, 2.66, 2.66, 2.66, 2.66, 2.29]}, "r²SCAN+rVV10_interfaces": {"bottom": {"outermost_cations_to_the_electrode's_first_plane_A": 3.12, "that_plane's_buckling_A": 0.22, "outermost_non-metals'_heights_beyond_those_cations_A": {"O": [1.23, 1.23]}, "contacts_from_the_film_to_the_electrode": [{"pair": "O–Al", "per_nm2": 7.6, "shortest_and_mean_A": [1.79, 1.79]}, {"pair": "Hf–Al", "per_nm2": 22.9, "shortest_and_mean_A": [3.43, 3.48]}], "Bader_charge_of_the_electrode's_nearer_half_e_per_nm2": 3.83, "outermost_non-metals'_mean_Bader_charges_e": {"O": -1.46}, "search": "PET-MAD relaxed 192 structures, and DFT tried 4. In J/m² over the chosen one they had 0.00, 0.26, 0.37, 0.34 in r²SCAN+rVV10, roughly, and 0.00, 0.14, 0.15, 0.24 on PET-MAD."}, "top": {"outermost_cations_to_the_electrode's_first_plane_A": 2.44, "that_plane's_buckling_A": 0.2, "outermost_non-metals'_heights_beyond_those_cations_A": {"O": [0.45, 0.46]}, "contacts_from_the_film_to_the_electrode": [{"pair": "O–Al", "per_nm2": 7.6, "shortest_and_mean_A": [1.89, 1.89]}, {"pair": "Hf–Al", "per_nm2": 30.6, "shortest_and_mean_A": [2.92, 3.08]}], "Bader_charge_of_the_electrode's_nearer_half_e_per_nm2": 1.47, "outermost_non-metals'_mean_Bader_charges_e": {"O": -1.46}, "search": "PET-MAD relaxed 192 structures, and DFT tried 3. In J/m² over the chosen one they had 0.00, 0.10, 0.03 in r²SCAN+rVV10, roughly, and 0.00, 0.12, 0.19 on PET-MAD."}}, "r²SCAN+rVV10_structure": {"formula": "O32Hf16Al20", "cell_A": [[0.0, 5.012, 0.0], [-5.221, 0.0, 0.0], [-1.493, -0.896, 32.525]], "atoms_x_y_z_A": "Al -4.07 2.04 -5.52; Al -1.46 2.03 -5.51; Al -0.17 4.51 -5.45; Al -2.78 4.51 -5.42; Al -0.17 1.20 -3.23; Al -2.78 1.20 -3.21; Al -4.09 3.66 -3.01; Al -1.47 3.68 -3.01; O -4.07 3.77 -1.23; O -1.46 3.68 -1.23; Hf -2.75 2.65 0.00; Hf -0.14 4.80 0.00; O -4.49 1.55 0.63; O -1.88 0.89 0.63; O -3.82 3.93 1.26; O -1.21 3.52 1.26; Hf -2.40 4.92 2.50; Hf -5.01 2.53 2.50; O -3.26 1.59 3.18; O -0.65 0.84 3.18; O -3.96 3.93 3.75; O -1.35 3.52 3.75; Hf -2.75 2.57 5.02; Hf -0.14 4.88 5.02; O -4.51 1.59 5.69; O -1.90 0.85 5.69; O -3.81 3.93 6.28; O -1.20 3.51 6.28; Hf -2.40 4.89 7.54; Hf -5.01 2.56 7.54; O -3.25 1.59 8.21; O -0.64 0.84 8.21; O -3.95 3.93 8.80; O -1.34 3.51 8.80; Hf -2.75 2.56 10.06; Hf -0.14 4.89 10.06; O -4.52 1.60 10.71; O -1.90 0.84 10.71; O -3.81 3.94 11.32; O -1.20 3.51 11.32; Hf -2.40 4.89 12.57; Hf -5.01 2.56 12.57; O -3.22 1.62 13.19; O -0.61 0.81 13.19; O -3.93 3.95 13.84; O -1.32 3.50 13.84; Hf -2.77 2.55 15.06; Hf -0.15 4.90 15.06; O -1.95 0.78 15.61; O -4.56 1.65 15.62; O -3.87 3.97 16.39; O -1.26 3.48 16.39; Hf -2.38 4.87 17.54; Hf -5.00 2.59 17.55; O -3.24 1.61 18.00; O -0.63 0.83 18.00; Al -0.58 1.02 19.88; Al -3.20 1.45 19.89; Al -1.55 3.55 20.08; Al -4.16 3.92 20.09; Al -2.97 2.91 22.36; Al -1.69 0.40 22.36; Al -4.29 0.44 22.38; Al -0.35 2.90 22.40; Al -1.66 2.02 24.69; Al -4.27 2.03 24.71; Al -0.37 4.52 24.71; Al -2.98 4.52 24.73"}}, "run_times": ["r²SCAN+rVV10 relaxation of the film's bulk crystal in VASP (12 atoms): 678 s on 32 vCPUs (AMD EPYC).", "r²SCAN+rVV10, PBEsol, LDA, RPBE, TASK band edges of the film's bulk crystal in VASP (12 atoms): 100 s on 32 vCPUs (AMD EPYC).", "HSE06 band edges of the film's bulk crystal in VASP (12 atoms): 1,671 s on 32 vCPUs (AMD EPYC).", "r²SCAN+rVV10 Berry phases and PBEsol optical permittivity of the film's bulk crystal in VASP (12 atoms): 1,045 s on 32 vCPUs (AMD EPYC).", "r²SCAN+rVV10 relaxation of an electrode's bulk crystal in VASP (4 atoms): 194 s on 16 vCPUs (AMD EPYC).", "search for an interface's structure with the learned potential PET-MAD, 2 runs (44 atoms): 224 to 246 s each on 32 vCPUs (AMD EPYC).", "first relaxation of a capacitor with the learned potential PET-MAD, 7 runs (56 to 68 atoms): 12 to 26 s each on 8 vCPUs (AMD EPYC, Intel Xeon).", "r²SCAN+rVV10 relaxation of a capacitor in VASP, with steps from PET-MAD, 7 runs (56 to 68 atoms): 553 to 1,257 s each on 32 vCPUs (AMD EPYC, Intel Xeon).", "r²SCAN+rVV10 single point of a capacitor in VASP, with Bader charges by critic2 (68 atoms): 424 s on 32 vCPUs (AMD EPYC).", "PBEsol, LDA, RPBE single points of a capacitor in VASP (68 atoms): 434 s on 32 vCPUs (AMD EPYC).", "PBEsol single point of a capacitor in VASP (68 atoms): 381 s on 32 vCPUs (Intel Xeon).", "r²SCAN+rVV10 single point of a capacitor with spin in VASP (68 atoms): 811 s on 32 vCPUs (AMD EPYC).", "TASK single point of a capacitor in VASP (68 atoms): 324 s on 32 vCPUs (Intel Xeon).", "r²SCAN+rVV10 band edges and Berry phase of a crystal that repeats the film's middle in VASP (12 atoms): 88 s on 32 vCPUs (AMD EPYC)."]}